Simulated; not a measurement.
{"formula": "PaPtCu", "space_group": "P6_3/mmc", "property": "orbital make-up of the electronic states", "method": {"name": "r²SCAN, with Löwdin's projections of the states", "program": "our DFT code", "known_error": "In our tests on 61 crystals, our DFT code and VASP agreed within 0.05 eV on a centre and 1 point on a share nine times in ten, but another choice of orbitals often changes a share by 10 to 60% of itself, and typically moves a centre by 0.1 eV, or by 0.3 for an early metal's d and 0.7 for a metal's p."}, "notes": ["Our DFT code projects the states on free atoms' orbitals, made orthogonal by Löwdin's method, and our own script averages over energy, so counts and shares are approximate.", "A shell's centre is the mean energy of the middle 80% of its filled states, over all its element's atoms, and its marks are the means around their 10% and 90% points. Its count includes its share of the bonds, so a formally empty shell has one too.", "Energies are from the Fermi level, and states are counted down to −12 eV, or −17 for Pa 6d. A shell may have gaps between its marks, so its centre is a mean and needn't be a level. Weight in a distant band can pull a mark far out, and the centre too.", "In reality the 5f states of Pa are much changed by spin–orbit coupling and by correlation, which are left out, so their figures are only a rough guide.", "Densities of states are of both spins, and are converged to about 5%, except beside narrow peaks and in dips. Those at the Fermi level are averaged over about 0.1 eV, so beside a steep edge they take in its tail.", "The rest of the states lies in shells that aren't named, such as most elements' outer s, or in no orbital, as between the atoms. Most metals' empty p shells aren't projected on, so their neighbours' counts and shares take in part of that weight.", "The d shell of Pa is wide enough to take in part of the neighbours' states, so its weight in the filled states and at the Fermi level can be too high.", "These states are calculated without spin–orbit coupling, which would split Pt 5d.", "The remaining notes are on the crystal's structure and ground state.", "Few compounds of Pa have been made, so a missing competing phase is likelier than usual.", "DFT can miss strong correlation in the 5f bands of protactinium, so the real states at the Fermi level may be quite different."], "structure": {"cell": {"a": 4.448, "c": 6.375}, "sites": [["Pa", "2a", 0, 0, 0], ["Pt", "2c", "1/3", "2/3", 0.25], ["Cu", "2d", "1/3", "2/3", 0.75]], "relaxed_in": "r²SCAN", "starting_structure": "a calculated one from the Open Quantum Materials Database"}, "values": {"filled_shells": {"Pa 6d": {"electrons_per_atom": 3.3, "centre_eV": -3.04, "lower_mark_eV": -5.8, "upper_mark_eV": -0.4}, "Pa 5f": {"electrons_per_atom": 1.7, "centre_eV": -1.36, "lower_mark_eV": -4.3, "upper_mark_eV": -0.1}, "Pt 5d": {"electrons_per_atom": 8.7, "centre_eV": -3.89, "lower_mark_eV": -5.2, "upper_mark_eV": -2.2}, "Cu 3d": {"electrons_per_atom": 9.6, "centre_eV": -3.12, "lower_mark_eV": -4.6, "upper_mark_eV": -2.1}}, "states_at_the_fermi_level_per_eV_per_atom": 0.62, "mean_states_per_eV_per_atom_in_ranges_from_the_fermi_level": {"−1.5 to 0 eV": 0.74, "−0.3 to 0 eV": 0.81, "0 to 0.3 eV": 0.59, "0 to 1.5 eV": 2.34}, "shares_at_the_fermi_level_percent": {"Pa 5f": 57, "Pa 6d": 26, "Pt 5d": 4, "Cu 3d": 2, "the rest": 11}, "states_at_the_fermi_level_per_eV_per_atom_of_its_element": {"Pa 6d": 0.48, "Pa 5f": 1.07, "Pt 5d": 0.084, "Cu 3d": 0.034}}, "ground_state": {"method": "r²SCAN", "program": "our DFT code", "energy_above_hull_meV_per_atom": 2, "magnetic_order": "none"}, "notes_on_the_results": {"notes": ["Within 1.5 eV of the Fermi level the density of states, per eV and atom and averaged over about 0.1 eV, is highest (4.57) at +1.30 eV. Within 1.5 eV of the Fermi level it is lowest (0.39) at −0.90 eV."]}, "run_times": {"this_property": ["Our DFT code, r²SCAN single point with density of states (6 atoms, 486 k-points, 3,179-point k-mesh for the density of states): 73 s on 4 vCPUs (Intel Xeon)."]}}